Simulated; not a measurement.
{"formula": "Tl2WBr6", "space_group": "I4/m", "property": "electric field gradients and quadrupole couplings", "method": {"name": "r²SCAN+U+rVV10 (U = 3 eV on W)", "program": "dft", "known_error": "In our tests on 74 crystals, none a known magnet or with a U, 83 quadrupole couplings lay typically 10% from the measured ones, but small ones can be far off, and in four salts with nearly degenerate d orbitals Fe's Mössbauer splittings were mostly 1.6 to 3 times too large."}, "notes": ["The gradients are for atoms at rest. Vzz is the tensor's principal value of largest size. A coupling is the size of eQVzz/h, for the isotope's tabulated quadrupole moment Q (Stone, IAEA, INDC(NDS)-0833, 2021). A site's number counts its element's sites in the structure's order.", "Spin–orbit coupling is left out, which can move the gradients at and beside Tl and W. In our tests it moved some heavy elements' by next to nothing, and Bi's in Bi₂Se₃ by over half.", "We haven't compared a gradient at Tl and W with measurement, so the known error doesn't cover it.", "The gradients are those of the magnetic state, whose order, uneven filling of the orbitals or slight distortion can give a site a gradient or an asymmetry that the structure's symmetry forbids. Where it makes a site's atoms differ, the largest is given. An NQR line leaves out the hyperfine field of that order, which would split it.", "The remaining notes are on the crystal's structure and ground state.", "The magnetic orders were compared without spin–orbit coupling, which is strong on W, and can change which is lowest.", "r²SCAN+U+rVV10 can choose the wrong magnetic order, or give one to a crystal that really has none."], "caution": "The crystal's structure or ground state is in some doubt; see the notes after the results.", "values": {"sites": {"Tl": {"Vzz_1e21_V_per_m2": -1.86, "asymmetry": 0.01}, "W": {"Vzz_1e21_V_per_m2": -22.3, "asymmetry": 0.0}, "Br1": {"Vzz_1e21_V_per_m2": 22.8, "asymmetry": 0.0, "Vzz_axis": "along c (towards a neighbouring W)", "isotope": "79Br", "quadrupole_coupling_size_MHz": 171, "highest_NQR_line_MHz": 85.3}, "Br2": {"Vzz_1e21_V_per_m2": 23.3, "asymmetry": 0.26, "Vzz_axis": "at right angles to c (towards a neighbouring W)", "isotope": "79Br", "quadrupole_coupling_size_MHz": 174, "highest_NQR_line_MHz": 87.8}}}, "structure": {"cell": {"a": 7.025, "c": 11.092}, "sites": [["Tl", "4d", 0, 0.5, 0.25], ["W", "2a", 0, 0, 0], ["Br", "4e", 0, 0, 0.2341], ["Br", "8h", 0.1999, 0.2994, 0]], "relaxed_in": "r²SCAN+U+rVV10 (U = 3 eV on W)", "starting_structure": "a calculated one, made by putting other elements into a structure from the Materials Project or the Crystallography Open Database and relaxing it with the learned potential PET-OMat"}, "ground_state": {"method": "r²SCAN+U+rVV10", "program": "dft", "energy_above_hull_meV_per_atom": 0, "magnetic_order": "antiferromagnetic"}, "notes_on_the_results": {"notes": ["By Löwdin's projections, Br1's p orbital along the axis of Vzz holds 1.66 electrons, and the two across it 1.84 each on average; Br2's p orbital along the axis of Vzz holds 1.64 electrons, and the two across it 1.83 each on average. These counts move charge from anions to cations, so they compare only between sites with like neighbours, and to about 0.03 electron. In our tests an imbalance of under 0.2 electron followed the gradient poorly.", "The remaining notes are on the crystal's structure and ground state.", "The electrons with a U may settle in several states, and this is the lowest that a search found in this cell.", "The gap in r²SCAN+U+rVV10 may be too narrow, but a U on Mo or W can also open a gap in a crystal that is really a metal."]}, "run_times": {"this_property": ["r²SCAN+U+rVV10 single point with electric field gradients (18 atoms, 72 k-points, spin-polarised): 23 s on 16 vCPUs (AMD EPYC).", "r²SCAN+U+rVV10 single point (18 atoms, 72 k-points, spin-polarised): 30 s on 16 vCPUs (AMD EPYC).", "Together these used 14 vCPU-minutes."]}}